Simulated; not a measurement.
{"formula": "DyCoIn5", "space_group": "P4/mmm", "property": "optical response and colour of a metal", "method": {"name": "r²SCAN", "program": "our DFT code", "known_error": "In our tests on 21 metals, its reflectance near 633 nm missed the measured one by 4 percentage points in the median, but by 19 to 28 in copper, TiN and AuAl₂, and in an earlier test by 38 in VN."}, "notes": ["The spectrum is that of independent particles, without local fields or spin–orbit coupling. The free electrons' damping isn't calculated, but taken as 0.1 eV. The transitions between bands are smeared by 0.1 eV, and their lifetimes, which would smooth peaks and dips, are left out.", "A reflectance is a flat surface's at normal incidence, and the colour is that of its mirror reflection in daylight. They and ε are means over polarisations. The film is free-standing and has that mean ε, and the sunlight is AM1.5G. The sphere is far smaller than the wavelength, and a value for a range is a mean over photon energy.", "The 4f electrons of Dy are held in the core, so every transition from or to them is missing.", "The lowest plasmon is taken as the first energy at which ε₁ rises through zero with an ε₂ under 2, or under 5 if that zero is sharp. The strongest peak of energy loss can lie far higher. Over 8 eV ε₁ often grazes zero, so the plasmon can be many eV wide, and another zero could have counted. Its energy hasn't been tested against measurement.", "The remaining notes are on the crystal's structure and ground state.", "Dy is calculated as trivalent, with its 4f electrons held in the core, so their moment and levels are left out. Its PAW file is pslibrary's, regenerated with an added f projector that was set by agreement with VASP."], "structure": {"cell": {"a": 4.537, "c": 7.435}, "sites": [["Dy", "1a", 0, 0, 0], ["Co", "1b", 0, 0, 0.5], ["In", "1c", 0.5, 0.5, 0], ["In", "4i", 0, 0.5, 0.3072]], "relaxed_in": "r²SCAN", "starting_structure": "a calculated one from the Materials Project"}, "values": {"unscreened_plasma_energy_of_free_electrons_eV": 4.4, "least_unscreened_plasma_energy_over_polarisations_eV": 3.5, "polarisation_of_plasmon_and_onset": "across c", "lowest_plasmon_eV": 12.57, "interband_onset_eV": null, "reflectance_percent": {"450 nm": 62, "550 nm": 65, "633 nm": 59, "650 nm": 58}, "permittivity_at_633_nm": {"ε1": 10, "ε2": 36}, "interband_ε2": {"0.5 eV": 37, "0.75 eV": 35, "1 eV": 29, "1.25 eV": 26, "1.5 eV": 26, "2 eV": 37, "3 eV": 17, "5 eV": 7.4}, "colour_CIELAB": {"L*": 84, "a*": -4, "b*": 1, "C*": 4}, "sunlight_absorbed_by_an_opaque_piece_percent": 39, "daylight_through_a_10_nm_film_percent": 12, "width_of_hyperbolic_range_eV": 0.0, "absorption_of_a_small_sphere_in_water_um2_per_um3": {"400 to 700 nm": 10, "700 to 1350 nm": 4.7}, "mean_interband_ε2_from_800_to_2500_nm": 30}, "ground_state": {"method": "r²SCAN", "program": "our DFT code", "energy_above_hull_meV_per_atom": 0, "magnetic_order_without_4f_moments": "none"}, "notes_on_the_results": {"notes": ["The free electrons' plasma energy is 4.40 eV (4.8 across c and 3.5 along c). The plasmon is given for light polarised across c, where the crystal conducts best. That polarisation's ε₁ first rises through zero at 1.21 eV, but with an ε₂ of 24 that is too damped to count as a plasmon. The lowest zero that is sharp, or has little loss, is the plasmon at 12.57 eV.", "Up to 8 eV, the mean ε₂ of the transitions between bands has a local peak of 39 at 2.1 eV. For light polarised across c, the ε₂ of the transitions between bands is already over 1 at 0.3 eV, the lowest energy that is looked at, so no onset is given. A clear window, in which it stays under 1 just above the plasmon, is looked for only where the plasmon lies under 5 eV.", "At 633 nm, depending on the polarisation, it reflects 56% across c and 64% along c, a contrast of 8 points.", "The absorption of a small sphere of it in water has no strong, clear peak between 0.5 and 5 eV, but rises to 70 μm² per μm³ by 5 eV. The sphere's plasmon needs ε₁ near −3.5 and a small ε₂.", "From 0.58 eV to 1.21 eV, ε₁ is negative for one polarisation and positive for another, and that is the widest of several such stretches. But to count as hyperbolic it has to be larger in size than ε₂ in both, and no such range is 0.05 eV wide. Within that stretch it comes nearest at 0.79 eV, where ε is −17 + 36i across c and 13 + 42i along c."]}, "run_times": {"this_property": ["Our DFT code, r²SCAN single point with independent-particle optics (7 atoms, 384 k-points, 54 empty bands): 10 min on 4 vCPUs (AMD EPYC)."]}}